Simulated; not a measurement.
{"formula": "BiSbO4", "space_group": "C2/c", "property": "band gap", "method": {"name": "HSE06, without phonons or spin–orbit coupling, but for the values that name the coupling", "program": "dft", "known_error": "In our tests on 56 compounds of Tl, Pb or Bi, HSE06 without spin–orbit coupling missed the measured gap by 0.5 eV on average, and was usually too wide."}, "notes": ["HSE06's band edges were sought on its k-mesh, at points where the ground state's bands lie at or near their edges, and where its own levels pointed to a narrower gap. So a place that symmetry doesn't fix is usually taken from those bands, and is only rough.", "The change that spin–orbit coupling makes to the gap is from HSE06 made self-consistent with it.", "In our tests on 16 gaps under 4 eV, HSE06 with the coupling was 0.2 eV narrower than measured on average, and it can be 1 eV narrower in an ionic crystal.", "Coordinates of k are in the reciprocal axes of the conventional cell."], "structure": {"cell": {"a": 12.055, "b": 4.917, "c": 5.508, "beta": 104.95}, "sites": [["Bi", "4e", 0, 0.2379, 0.25], ["Sb", "4c", 0.25, 0.25, 0], ["O", "8f", 0.0963, 0.0921, 0.9614], ["O", "8f", 0.1879, 0.46, 0.6829]], "relaxed_in": "r²SCAN", "starting_structure": "a measured one from the Crystallography Open Database"}, "values": {"band_gap_eV": 4.3, "gap_type": "indirect", "valence_top_at": "zone-boundary point k = (0.5, 0.5, 0)", "conduction_bottom_at": "zone-boundary point k = (1, 0, 0)", "least_direct_gap_eV": 4.42, "least_direct_gap_at": "near k = (0.57, 0, 0.03)", "band_gap_with_spin_orbit_eV": 4.1, "least_direct_gap_with_spin_orbit_eV": 4.2}, "ground_state": {"method": "r²SCAN", "program": "dft", "energy_above_hull_meV_per_atom": 0, "band_gap_eV": 3.36, "band_gap_with_spin_orbit_eV": 3.17, "magnetic_order": "none"}, "run_times": {"this_property": ["HSE06 single point with band energies, 2 runs (12 atoms): 28 s (48 k-points, bands at 1 k-point) and 31 s (30 k-points, bands at 4 k-points) on 16 vCPUs.", "HSE06+SOC single point with band energies (12 atoms, 30 k-points, bands at 4 k-points): 3.2 min on 16 vCPUs (AMD EPYC).", "Together these used 68 vCPU-minutes."]}}